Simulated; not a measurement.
{"material": "amorphous SiO₂/largely crystalline HfO₂ with an oxide layer of 75% Nb and 25% B", "family": "dipole layers between amorphous silica and largely crystalline hafnia", "design": {"dopant": "Nb", "codopant": "B", "share": 25}, "added_cations_1e14_per_cm2": {"B": 1.81, "Nb": 5.44}, "method": "Learned potentials made this structure. NEP89 quenched the two films, and PET-MAD relaxed them, and then, with every mass set to 25 u, melted the middle of the stack at 5000 K, held it at 3200 K for 4.5 ps, cooled it to 1400 K in 9 ps and then to 100 K, and relaxed it. r²SCAN at 500 eV (PAW, Γ point, dipole correction) then relaxed it for up to 12 steps, towards 0.12 eV/Å. Atoms tagged 0 stayed where the potentials put them, and those tagged 2 moved as one body. The undoped stacks' and crystalline oxides' values were calculated beforehand in the DFT code, with the same PAW files. A threshold shift is the vacuum step of a blank, which is the same stack with a layer of HfO₂, less this stack's.", "check_against_measurements": "This method missed its check: for six elements, differences between mean shifts were 0.32 V off, where 0.25 was allowed and predicting no change gives 0.44. That supports a large change's direction, and not its size. The other quantities are unchecked. No measured shift was compared for B. No measured shift was compared for Nb.", "limits": "There is no silicon channel, gate metal or fixed charge, and the layer was put at the interface by hand. The potentials have no explicit long-range electrostatics. PET-MAD's energies favour large dipoles more than r²SCAN's do, so it probably exaggerates differences between layers. The slab's free faces can set its gap. The melt's height is fixed by an assumed volume for each oxide, which the added thickness mostly repeats.", "note": "This is one small glass. Its step scatters from glass to glass by 0.6 to 1.2 V, depending on the layer, so only the mean of many is a prediction. A state's shares are as the DFT code divides it among the atoms, and another division would give other shares.", "zero_of_the_shifts": "The blank only adds HfO₂ to HfO₂, which should shift nothing, yet its vacuum step lies 0.26 ± 0.05 V from that of the stack with no layer, for an unknown cause. So the zero of these shifts is unsure by about that much, and those from the blank were mostly more negative than the measured ones. This layer's mean shift is negative from the blank and positive from the stack with no layer, so the calculation doesn't show which way it moves a threshold.", "threshold_shift_of_all_cells_V": {"mean": -0.247, "standard_error": 0.063, "cells": 122, "mean_from_the_stack_with_no_layer": 0.011}, "r2SCAN": {"vacuum_step_hafnia_less_silica_eV": -1.713, "slab_gap_eV": 3.267, "highest_filled_state_shares": {"Si": 0.0, "O": 0.95, "Hf": 0.02, "Nb": 0.03, "B": 0.0}, "lowest_empty_state_shares": {"Si": 0.0, "O": 0.31, "Hf": 0.05, "Nb": 0.64, "B": 0.0}, "threshold_shift_V": -0.153, "largest_force_left_eV_per_angstrom": 0.103, "dopants": {"B": {"effective_coordination_number": 3.0, "oxygen_bond_angstrom": 1.361, "share_of_its_oxygens_on_Si": 0.83, "share_of_its_oxygens_on_Hf": 0.0}, "Nb": {"effective_coordination_number": 4.79, "oxygen_bond_angstrom": 1.933, "share_of_its_oxygens_on_Si": 0.21, "share_of_its_oxygens_on_Hf": 0.72}}, "Si_O_Si_bridges": 42, "oxygens_on_one_Si": 12, "O_O_bonds": 0}, "structure_from_the_learned_potentials": {"cell_angstrom": [10.5, 10.5, 30.0], "elements": "Si O O O O Si O Si O O O O O O O O Si O O O O Si Si O Si Si Si Si O O O O O O O O O Si O O O Si Si O O O Si O Si Si Si Si O O Si O O O O O O O Si Si O O Si Si O Si O O O O O O O Hf O O O O O O Hf Hf Hf Hf Hf Hf Hf O O Hf Hf Hf Hf Hf Hf Hf Hf Hf Hf O O O O O Hf O O O Hf O O Hf O O O O O O O O O O O O O Hf O O Hf O O O O O Hf O O O O O O O O O O Nb O Nb B Nb O O O O O O Nb O O Nb O Nb B O O O", "tags": "00000110011001011111111110001000100000011011111001110100100101001111111022111212111212111222212111111221221221112122111222122212221122221112211211111111111111111111111111", "positions_angstrom": [[9.438, 1.567, 7.545], [3.667, 6.087, 7.705], [10.252, 8.343, 5.925], [7.912, 2.169, 7.698], [0.241, 3.894, 8.826], [2.303, 5.352, 11.857], [0.874, 1.656, 15.539], [0.986, 3.529, 7.453], [6.335, 0.138, 7.46], [4.912, 2.473, 11.84], [7.886, 7.641, 10.752], [3.45, 8.221, 9.228], [4.907, 9.695, 5.568], [1.384, 1.8, 10.994], [9.073, 8.654, 8.424], [7.232, 0.353, 13.162], [10.48, 9.32, 12.015], [8.275, 2.918, 12.956], [1.143, 5.46, 10.736], [3.519, 7.722, 14.987], [3.476, 6.269, 11.242], [4.922, 5.775, 10.779], [7.868, 1.678, 13.89], [1.905, 6.022, 13.274], [10.328, 5.001, 9.906], [6.342, 1.71, 7.815], [2.511, 9.424, 8.638], [1.383, 8.343, 6.128], [5.284, 9.579, 14.458], [2.467, 2.821, 7.575], [5.47, 8.047, 7.508], [5.261, 2.635, 6.999], [9.538, 4.104, 10.978], [9.355, 0.16, 6.765], [1.267, 4.969, 6.779], [10.402, 2.577, 6.689], [9.43, 6.233, 9.165], [3.481, 10.419, 5.98], [10.253, 1.352, 8.939], [1.668, 10.192, 9.725], [5.533, 6.635, 9.574], [2.72, 5.62, 6.458], [4.39, 8.922, 15.646], [9.76, 8.823, 13.351], [5.892, 1.944, 9.381], [5.902, 6.138, 11.994], [1.612, 1.207, 12.495], [7.583, 8.795, 6.179], [6.082, 9.27, 6.644], [5.663, 3.057, 10.522], [7.322, 6.915, 12.101], [9.211, 7.732, 9.781], [2.229, 6.995, 5.694], [9.876, 0.072, 11.13], [9.071, 9.065, 6.836], [2.196, 9.582, 5.409], [9.223, 1.192, 14.667], [1.453, 8.596, 7.734], [3.56, 4.339, 5.792], [7.038, 3.789, 10.916], [3.37, 10.364, 7.62], [10.419, 8.156, 10.831], [4.518, 7.212, 8.517], [3.714, 2.834, 6.478], [6.881, 2.219, 15.029], [4.978, 5.789, 17.228], [6.809, 9.494, 13.941], [8.252, 4.13, 11.913], [0.447, 1.983, 13.294], [0.508, 0.74, 10.157], [4.735, 4.31, 10.098], [3.457, 1.497, 5.549], [0.301, 9.736, 22.564], [3.806, 1.962, 22.772], [7.749, 9.45, 15.313], [3.355, 10.051, 16.236], [2.031, 0.482, 20.805], [7.304, 0.49, 24.153], [8.575, 10.353, 18.432], [7.3, 9.735, 22.566], [1.108, 0.325, 18.468], [5.596, 8.95, 20.989], [3.816, 7.907, 19.103], [5.552, 6.896, 24.584], [7.225, 4.714, 20.405], [3.804, 0.488, 24.151], [8.905, 1.962, 19.249], [7.489, 9.8, 20.477], [9.698, 8.412, 15.342], [2.052, 8.327, 23.049], [9.053, 3.08, 23.068], [9.051, 4.454, 24.538], [2.054, 1.64, 24.588], [9.15, 7.15, 19.007], [5.553, 8.326, 23.048], [0.407, 9.797, 20.395], [2.16, 1.93, 19.422], [5.549, 2.036, 18.995], [3.622, 4.019, 17.201], [3.652, 4.717, 20.517], [3.74, 9.557, 20.47], [7.302, 5.746, 24.163], [3.802, 5.747, 24.162], [4.099, 0.636, 19.319], [9.052, 6.895, 24.584], [5.551, 9.701, 24.515], [7.305, 6.138, 18.765], [2.05, 4.454, 24.537], [5.554, 3.078, 23.069], [0.19, 5.838, 18.757], [3.838, 3.18, 19.187], [6.275, 0.65, 17.492], [0.302, 5.746, 24.161], [2.056, 3.329, 20.971], [3.8, 4.486, 22.583], [0.303, 0.49, 24.152], [9.39, 0.555, 20.669], [0.405, 8.314, 18.946], [8.251, 5.646, 12.554], [0.301, 4.488, 22.582], [5.552, 4.454, 24.537], [7.303, 4.488, 22.582], [2.86, 5.254, 18.593], [0.303, 1.964, 22.773], [9.055, 9.699, 24.516], [2.051, 6.896, 24.582], [1.398, 10.066, 12.527], [3.803, 7.21, 22.767], [0.302, 7.209, 22.765], [9.053, 8.325, 23.049], [9.001, 5.78, 20.6], [8.917, 3.324, 20.892], [2.054, 3.078, 23.068], [9.054, 1.638, 24.59], [7.302, 7.209, 22.766], [7.304, 1.964, 22.774], [6.849, 8.598, 18.877], [2.643, 4.776, 15.637], [0.219, 4.575, 20.433], [5.555, 1.639, 24.591], [2.054, 9.701, 24.517], [1.919, 5.878, 20.688], [9.066, 8.462, 20.756], [3.798, 9.735, 22.564], [0.237, 6.759, 15.228], [7.093, 8.09, 13.197], [5.306, 5.883, 20.142], [5.584, 3.385, 20.917], [2.588, 2.175, 17.328], [1.915, 7.039, 18.94], [5.461, 8.449, 16.818], [7.391, 3.218, 16.614], [3.651, 2.706, 12.321], [1.732, 0.439, 16.673], [0.303, 2.868, 19.227], [8.756, 7.976, 17.116], [2.93, 3.87, 12.175], [5.407, 3.122, 17.158], [2.061, 7.15, 17.106], [2.038, 8.46, 20.87], [2.075, 6.462, 15.142], [7.921, 4.762, 16.079], [6.965, 1.146, 20.081], [5.541, 6.957, 18.446], [0.59, 9.593, 15.989], [7.293, 9.648, 17.277], [10.488, 1.628, 14.513], [3.087, 1.631, 12.978], [7.302, 3.382, 18.84], [8.884, 2.273, 17.241]]}, "structure_after_r2SCAN": {"cell_angstrom": [10.5, 10.5, 30.0], "elements": "Si O O O O Si O Si O O O O O O O O Si O O O O Si Si O Si Si Si Si O O O O O O O O O Si O O O Si Si O O O Si O Si Si Si Si O O Si O O O O O O O Si Si O O Si Si O Si O O O O O O O Hf O O O O O O Hf Hf Hf Hf Hf Hf Hf O O Hf Hf Hf Hf Hf Hf Hf Hf Hf Hf O O O O O Hf O O O Hf O O Hf O O O O O O O O O O O O O Hf O O Hf O O O O O Hf O O O O O O O O O O Nb O Nb B Nb O O O O O O Nb O O Nb O Nb B O O O", "tags": "00000110011001011111111110001000100000011011111001110100100101001111111022111212111212111222212111111221221221112122111222122212221122221112211211111111111111111111111111", "positions_angstrom": [[9.438, 1.567, 7.545], [3.667, 6.087, 7.705], [10.252, 8.343, 5.925], [7.912, 2.169, 7.698], [0.241, 3.894, 8.826], [2.244, 5.255, 11.907], [0.794, 1.384, 15.669], [0.986, 3.529, 7.453], [6.335, 0.138, 7.46], [4.749, 2.301, 11.757], [7.854, 7.582, 10.764], [3.45, 8.221, 9.228], [4.907, 9.695, 5.568], [1.261, 1.736, 11.092], [9.073, 8.654, 8.424], [7.117, 0.272, 13.324], [10.406, 9.242, 12.063], [8.273, 2.833, 13.038], [1.021, 5.38, 10.861], [3.468, 7.455, 15.161], [3.397, 6.17, 11.245], [4.861, 5.729, 10.783], [7.788, 1.62, 13.992], [1.916, 5.875, 13.37], [10.263, 4.963, 9.922], [6.342, 1.71, 7.815], [2.511, 9.424, 8.638], [1.383, 8.343, 6.128], [5.211, 9.367, 14.61], [2.467, 2.821, 7.575], [5.47, 8.047, 7.508], [5.261, 2.635, 6.999], [9.378, 4.048, 10.91], [9.355, 0.16, 6.765], [1.267, 4.969, 6.779], [10.402, 2.577, 6.689], [9.43, 6.233, 9.165], [3.481, 10.419, 5.98], [10.253, 1.352, 8.939], [1.653, 10.192, 9.725], [5.488, 6.601, 9.592], [2.72, 5.62, 6.458], [4.329, 8.676, 15.794], [9.714, 8.718, 13.415], [5.886, 1.914, 9.374], [5.836, 6.105, 12.0], [1.511, 1.111, 12.574], [7.583, 8.795, 6.179], [6.082, 9.27, 6.644], [5.577, 2.975, 10.541], [7.269, 6.856, 12.112], [9.181, 7.714, 9.787], [2.229, 6.995, 5.694], [9.814, -0.014, 11.139], [9.071, 9.065, 6.836], [2.196, 9.582, 5.409], [9.107, 1.1, 14.8], [1.453, 8.596, 7.734], [3.56, 4.339, 5.792], [6.91, 3.66, 11.09], [3.37, 10.364, 7.62], [10.373, 8.097, 10.865], [4.518, 7.212, 8.517], [3.714, 2.834, 6.478], [6.797, 2.209, 15.104], [4.834, 5.523, 17.419], [6.734, 9.373, 14.059], [8.189, 4.042, 11.973], [0.36, 1.825, 13.437], [0.45, 0.686, 10.179], [4.707, 4.261, 10.102], [3.457, 1.497, 5.549], [0.164, 9.416, 22.724], [3.668, 1.643, 22.933], [7.679, 9.254, 15.423], [3.264, 9.774, 16.39], [1.891, 0.174, 20.96], [7.167, 0.17, 24.313], [8.506, 10.1, 18.544], [7.163, 9.416, 22.726], [1.009, 0.0, 18.604], [5.464, 8.628, 21.133], [3.684, 7.605, 19.257], [5.415, 6.577, 24.744], [7.086, 4.424, 20.576], [3.666, 0.169, 24.312], [8.766, 1.674, 19.401], [7.358, 9.501, 20.644], [9.602, 8.166, 15.406], [1.915, 8.008, 23.209], [8.916, 2.761, 23.229], [8.914, 4.135, 24.698], [1.917, 1.32, 24.748], [9.007, 6.847, 19.131], [5.416, 8.007, 23.209], [0.268, 9.49, 20.549], [2.038, 1.624, 19.583], [5.418, 1.739, 19.135], [3.477, 3.727, 17.342], [3.526, 4.405, 20.675], [3.606, 9.244, 20.628], [7.165, 5.427, 24.323], [3.665, 5.427, 24.323], [3.982, 0.333, 19.497], [8.915, 6.576, 24.744], [5.414, 9.381, 24.676], [7.163, 5.848, 18.949], [1.913, 4.135, 24.698], [5.416, 2.759, 23.23], [0.048, 5.528, 18.904], [3.712, 2.878, 19.336], [6.172, 0.363, 17.613], [0.165, 5.426, 24.322], [1.935, 3.012, 21.133], [3.663, 4.167, 22.744], [0.166, 0.17, 24.312], [9.249, 0.245, 20.82], [0.264, 8.002, 19.104], [8.179, 5.574, 12.592], [0.164, 4.168, 22.742], [5.415, 4.135, 24.697], [7.166, 4.169, 22.743], [2.695, 4.923, 18.753], [0.166, 1.645, 22.933], [8.918, 9.38, 24.677], [1.914, 6.576, 24.742], [1.321, 9.973, 12.57], [3.666, 6.891, 22.927], [0.164, 6.89, 22.925], [8.916, 8.006, 23.209], [8.877, 5.478, 20.747], [8.78, 3.022, 21.055], [1.917, 2.759, 23.229], [8.916, 1.319, 24.751], [7.165, 6.89, 22.926], [7.167, 1.645, 22.934], [6.779, 8.314, 19.01], [2.54, 4.512, 15.766], [0.087, 4.275, 20.589], [5.418, 1.32, 24.751], [1.916, 9.382, 24.677], [1.791, 5.572, 20.847], [8.925, 8.157, 20.902], [3.661, 9.415, 22.724], [0.182, 6.537, 15.297], [7.043, 8.026, 13.22], [5.161, 5.596, 20.312], [5.444, 3.082, 21.078], [2.459, 1.884, 17.482], [1.767, 6.724, 19.082], [5.384, 8.179, 16.966], [7.264, 3.054, 16.795], [3.538, 2.587, 12.314], [1.629, 0.155, 16.813], [0.176, 2.557, 19.401], [8.674, 7.718, 17.206], [2.859, 3.77, 12.179], [5.28, 2.858, 17.318], [1.943, 6.849, 17.263], [1.902, 8.15, 21.028], [2.018, 6.208, 15.254], [7.796, 4.632, 16.378], [6.836, 0.836, 20.211], [5.415, 6.699, 18.614], [0.473, 9.328, 16.106], [7.226, 9.379, 17.408], [10.402, 1.443, 14.648], [2.985, 1.552, 13.04], [7.154, 3.099, 19.019], [8.736, 2.062, 17.402]]}, "run_times": ["melt and quench of 2 cells with the learned potential PET-MAD, 64 runs (170 atoms): 2,084 to 5,626 s each on 4 vCPUs (AMD EPYC, Intel Xeon).", "r²SCAN relaxation, 126 runs (170 atoms): 123 to 1,141 s each on 16 vCPUs (AMD EPYC, Intel Xeon).", "HSE06 single point, 4 runs (170 atoms): 560 to 1,243 s each on 16 vCPUs (Intel Xeon)."]}